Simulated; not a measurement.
{"formula": "ZnHfN2", "space_group": "P3m1", "property": "elastic stiffness", "method": {"name": "r²SCAN, from the stresses under strains of about 1% with the atoms relaxed, at 0 K", "program": "dft", "known_error": "In our tests of r²SCAN on semiconductors and insulators without moments, the bulk modulus was typically 6% from the measured one (167 crystals), and the shear modulus 4%, mostly too high (57)."}, "notes": ["The constants are the independent ones, in Voigt's notation, with x along a and y in the plane of a and b.", "The first three moduli are a polycrystal's, as Hill's means of Reuss's and Voigt's bounds, and they give the sound speeds and the Debye temperature. The hydrostatic bulk modulus is a single crystal's, in the limit of zero pressure. The minimum conductivity is Cahill's estimate of what vibrations alone would carry in the same solid fully disordered, at high temperature, and isn't the crystal's.", "An elastically stable crystal can still have unstable vibrations.", "The values leave out spin–orbit coupling.", "The remaining notes are on the crystal's structure and ground state.", "The gap in r²SCAN is typically 20 to 30% too narrow, by our tests."], "caution": "The crystal's structure or ground state is in some doubt; see the notes after the results.", "structure": {"cell": {"a": 3.246, "c": 5.281}, "sites": [["Zn", "1a", 0, 0, 0], ["Hf", "1b", "1/3", "2/3", 0.4493], ["N", "1a", 0, 0, 0.6345], ["N", "1c", "2/3", "1/3", 0.1946]], "relaxed_in": "r²SCAN", "starting_structure": "a calculated one from the Materials Project"}, "values": {"bulk_modulus_GPa": 200, "shear_modulus_GPa": 93.7, "young_modulus_GPa": 243, "poisson_ratio": 0.3, "elastically_stable": true, "elastic_constants_GPa": {"C11": 379, "C12": 138, "C13": 96.4, "C33": 384, "C44": 57.6, "C14": 5.4}, "density_g_per_cm3": 9.37, "hydrostatic_bulk_modulus_GPa": 200, "bulk_modulus_bounds_GPa": [200, 200], "shear_modulus_bounds_GPa": [86.0, 101], "universal_anisotropy_index": 0.9, "bulk_over_shear_modulus": 2.14, "young_moduli_along_x_y_z_GPa": [318, 318, 348], "linear_compressibilities_along_x_y_z_per_TPa": [1.6, 1.6, 1.8], "longitudinal_sound_speed_km_per_s": 5.89, "transverse_sound_speed_km_per_s": 3.16, "mean_sound_speed_km_per_s": 3.53, "debye_temperature_K": 458, "minimum_lattice_thermal_conductivity_W_per_m_K": 1.3}, "ground_state": {"method": "r²SCAN", "program": "dft", "energy_above_hull_meV_per_atom": 0, "magnetic_order": "none"}, "notes_on_the_results": {"notes": ["The remaining notes are on the crystal's structure and ground state.", "Learned potentials relaxed some other structures of this formula and put them higher, and DFT didn't calculate them, so one may still be lower."]}, "run_times": {"this_property": ["r²SCAN relaxation in a fixed cell for the elastic constants, 5 runs (4 atoms, 450 k-points): from 10 s (5 steps) to 72 s (6 steps) on 4 vCPUs, summing to 4.3 min."]}}